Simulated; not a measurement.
{"formula": "KZnF3", "space_group": "Pm-3m", "property": "the elastic constants, and the bulk, shear and Young's moduli, in a hybrid", "method": {"name": "small strains in a hybrid, starting from the crystal as relaxed in HSEsol", "program": "dft", "run_in": "HSEsol", "as_run": ["The DFT code strained the relaxed crystal in HSEsol. Its stresses are corrected for a coarse k-mesh by runs of r²SCAN."], "in_general": "The crystal is strained slightly along each independent direction, in the hybrid that relaxed it and its own magnetic order. Each cell's atoms are relaxed on a coarse k-mesh, and r²SCAN's change of stress on a fine one corrects for that, except in a magnetic or correlated insulator, or where a strain nearly closes r²SCAN's gap. The moduli are Hill's means at 0 K. The DFT code relaxes the crystal and each strained cell's atoms, and gives the stresses. Our own scripts combine them and fit the constants."}, "notes": ["The DFT code strained the relaxed crystal in HSEsol. Its stresses are corrected for a coarse k-mesh by runs of r²SCAN."], "values": {"bulk_modulus_in_GPa": 86, "shear_modulus_in_GPa": 40, "Young's_modulus_in_GPa": 105}, "structure": {"cell": {"a": 4.022}, "sites": [["K", "1a", 0, 0, 0], ["Zn", "1b", 0.5, 0.5, 0.5], ["F", "3c", 0, 0.5, 0.5]], "relaxed_in": "HSEsol", "starting_structure": "a measured one from the Crystallography Open Database"}, "notes_on_the_results": {"notes": ["Elastic constants in GPa (atoms relaxed under strains of about 1%): C₁₁ = 147, C₁₂ = 54.9, C₄₄ = 36.9.", "A polycrystal, by Hill's mean: bulk modulus 85.8 GPa, shear modulus 40.4 GPa, Young's modulus 105 GPa, Poisson's ratio 0.30.", "Held at HSEsol's lattice and not its own, and with its atoms relaxed, r²SCAN gives a bulk modulus of 91.9 GPa and a shear modulus of 41.9 GPa."]}, "run_times": {"this_calculation": ["r²SCAN relaxation in a fixed cell for the elastic constants, 3 runs (5 atoms, 7×7×7 k-mesh, 1 step): 2 to 7 s each on 4 vCPUs, summing to 14 s.", "HSEsol relaxation in a fixed cell for the elastic constants, 2 runs (5 atoms, 54 k-points, 1 step): 6 to 7 s each on 16 vCPUs.", "r²SCAN single point for the elastic constants, 4 runs (5 atoms): from 1 s (54 k-points) to 3 s (7×7×7 k-mesh) on 4 vCPUs, summing to 9 s.", "Together these used 5.0 vCPU-minutes."]}}